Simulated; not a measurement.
{"formula": "TlTbTe2", "space_group": "R-3m", "property": "lattice thermal conductivity", "of": {"temperature_K": 300}, "method": {"name": "the phonons' Boltzmann equation with three-phonon, four-phonon and isotope scattering, and wave-like tunnelling between branches, on forces from r²SCAN+rVV10", "program": "Our DFT code, phono3py 4.13 and FourPhonon 1.3, with our own scripts for the force constants", "known_error": "In our test of r²SCAN near 300 K on 44 crystals that are bonded in three dimensions, it lay typically 13% above single crystals' measured values and 50% above polycrystals', and one in ten was off by a factor of 2."}, "notes": ["The crystal is taken as perfectly ordered, and any mixing of its elements on one kind of site, as in a solid solution, would usually lower the conductivity, and greatly if their masses differ widely.", "The conductivity is a mean over directions, for the perfect lattice as it is at 0 K, whether or not that survives to this temperature.", "The force constants were fitted to the forces in 108 randomly displaced supercells, with Born charges found by perturbation theory in our DFT code with r²SCAN.", "The strongest bonds set the cubic forces' share, which says little of a loosely held atom.", "The carriers' medians are weighted by the heat that each mode carries, and that of the free path needn't be the product of the other two. These medians follow whichever modes still carry the heat, so more scattering can raise them.", "Branches are counted from the lowest at each wavevector.", "The phonons' mesh has 3,969 wavevectors, and a listed mode's share of the heat is that of all its equivalent wavevectors together. The modes nearest Γ also stand for the longer waves that the mesh misses, so their shares, and those of the lowest frequencies, depend on the mesh. The four-phonon rates are sampled at random, so the lifetime and share of a mode that is scattered mostly that way can be far off.", "Tunnelling between branches is in the conductivity, and is left out of the shares of the heat and of the medians.", "The 4f levels of Tb, which scatter phonons and hold heat in a real crystal, are left out.", "Wavevectors q are in the reciprocal axes of the conventional cell.", "The vibrations are calculated without spin–orbit coupling, which can shift them with such heavy atoms.", "Our tests of these vibrations against measurement had no crystal with a partly filled 4f shell in the core.", "The remaining notes are on the crystal's structure and ground state.", "Tb is calculated as trivalent, with its 4f electrons held in the core, so their moment and levels are left out. Its PAW file is pslibrary's, regenerated with an added f projector that was set by agreement with VASP.", "Without spin–orbit coupling, a narrow gap in r²SCAN+rVV10 of a compound of Sb, Te, Hg or Tl can be too wide as well as too narrow.", "With spin–orbit coupling a gap in r²SCAN+rVV10 is usually too narrow, so it needn't be nearer the real one than the gap without.", "The ground state's values with spin–orbit coupling are our DFT code's without it, plus the changes that VASP finds in r²SCAN, since our DFT code can't add it with our PAW files that hold 4f electrons in the core."], "caution": "The crystal's structure or ground state is in some doubt; see the notes after the results.", "values": {"conductivity_W_per_m_K": 1.3, "conductivity_by_axis_W_per_m_K": {"a": 1.4, "b": 1.4, "c": 1.2}, "isotopically_pure_conductivity_W_per_m_K": 1.3, "conductivity_in_100_nm_grains_W_per_m_K": 0.99, "conductivity_by_axis_within_one_100_nm_grain_W_per_m_K": {"a": 1.1, "b": 1.1, "c": 0.78}, "frequency_below_which_heat_is_carried_in_100_nm_grains_cm-1": {"50%": 32, "90%": 115}, "percent_of_heat_by_the_lowest_three_branches_in_100_nm_grains": 67, "lattice_thermal_diffusivity_mm2_per_s": 1.1, "isochoric_heat_capacity_MJ_per_m3_K": 1.19, "heat_carriers": {"median_free_path_nm": 17, "median_speed_km_per_s": 1.4, "median_lifetime_ps": 11, "percent_of_heat_capacity_that_carries_half_the_heat": 2.1}, "frequency_below_which_heat_is_carried_cm-1": {"50%": 28, "90%": 103}, "percent_of_heat_by_frequency_cm-1": {"0 to 20": 32, "20 to 40": 41, "40 to 60": 8, "60 to 80": 7, "80 to 100": 1, "100 to 120": 4, "120 to 140": 6, "over 140": 1}, "percent_of_heat_by_branch": {"1": 34, "2": 25, "3": 16, "4": 3, "5": 6, "6": 4, "7 to 12": 11}, "modes_that_carry_the_most_heat": [{"branch": 3, "at": "q = (1/21, 0, 0)", "equivalent_wavevectors": 6, "frequency_cm-1": 12, "speed_km_per_s": 3.2, "lifetime_ps": 56, "percent_of_heat": 3.5}, {"branch": 1, "at": "q = (0, 1/21, 1/3)", "equivalent_wavevectors": 6, "frequency_cm-1": 9, "speed_km_per_s": 1.6, "lifetime_ps": 230, "percent_of_heat": 3.4}, {"branch": 2, "at": "q = (1/21, 0, 1/3)", "equivalent_wavevectors": 6, "frequency_cm-1": 10, "speed_km_per_s": 1.8, "lifetime_ps": 160, "percent_of_heat": 3.2}, {"branch": 3, "at": "q = (0, 0, 1/3)", "equivalent_wavevectors": 2, "frequency_cm-1": 13, "speed_km_per_s": 2.8, "lifetime_ps": 110, "percent_of_heat": 2.3}, {"branch": 1, "at": "q = (1/21, 0, 1/3)", "equivalent_wavevectors": 6, "frequency_cm-1": 9, "speed_km_per_s": 1.4, "lifetime_ps": 140, "percent_of_heat": 1.7}, {"branch": 1, "at": "q = (1/21, 0, 0)", "equivalent_wavevectors": 6, "frequency_cm-1": 7, "speed_km_per_s": 2.0, "lifetime_ps": 64, "percent_of_heat": 1.7}, {"branch": 2, "at": "q = (1/21, 0, 0)", "equivalent_wavevectors": 6, "frequency_cm-1": 7, "speed_km_per_s": 2.0, "lifetime_ps": 64, "percent_of_heat": 1.7}, {"branch": 2, "at": "q = (1/21, 1/21, 1/3)", "equivalent_wavevectors": 12, "frequency_cm-1": 14, "speed_km_per_s": 2.0, "lifetime_ps": 39, "percent_of_heat": 1.5}], "heat_capacity_weighted_anharmonic_linewidth_percent_of_frequency": 3.2, "cubic_forces_at_classical_thermal_displacements_percent_of_harmonic": 22, "four_phonon_percent_of_heat_carrying_phonons_scattering": 17, "tunnelling_percent_of_conductivity": 6}, "structure": {"cell": {"a": 4.416, "c": 24.267}, "sites": [["Tl", "3a", 0, 0, 0], ["Tb", "3b", 0, 0, 0.5], ["Te", "6c", 0, 0, 0.2388]], "relaxed_in": "r²SCAN+rVV10", "starting_structure": "a calculated one from the Materials Project"}, "ground_state": {"method": "r²SCAN+rVV10", "program": "our DFT code", "energy_above_hull_meV_per_atom": 0, "magnetic_order_without_4f_moments": "none"}, "notes_on_the_results": {"notes": ["The conductivity would be 23% higher without four-phonon scattering, and 1% lower in the relaxation-time approximation.", "Our own correction for the longest sound waves, which phono3py's mesh samples poorly, gives 8% of the conductivity.", "The grains' walls are taken to scatter every phonon. The conductivity in grains includes 0.07 W/(m K) of tunnelling, which was calculated again with the walls' scattering added to the modes' widths. The values by axis within one grain include tunnelling.", "Tunnelling isn't calculated again for the mean values without four-phonon scattering and with one isotope of each element, but is held at 0.07 W/(m K).", "By the fitted force constants, the lowest optical mode at Γ is 44 cm⁻¹, moving the atoms mostly perpendicular to c, with 66% of its kinetic energy on Tl, 18% on Tb and 15% on Te; and the lowest mode of the waves that double the cell, at q = (0, 1/2, 1), is 31 cm⁻¹, with 68% of its kinetic energy on Tl, 20% on Te and 13% on Tb. Under 40 cm⁻¹ the fit can be off by tens of cm⁻¹, and can hide a weak instability. A mode can be low because its atoms are heavy, so these shares needn't show which atom is held most loosely.", "A separate calculation of its harmonic spectrum, by frozen waves, found no imaginary mode at its own wavevectors.", "The remaining notes are on the crystal's structure and ground state.", "The ground state's band edges weren't searched for again with spin–orbit coupling, so its gap with that may be too wide."]}, "run_times": {"this_property": ["Drawing of randomly displaced supercells: 1 s on 4 vCPUs (Intel Xeon).", "Our DFT code, r²SCAN+rVV10 single point, 58 runs: from 10 s (20 atoms, 16 k-points) to 26 s (32 atoms, 18 k-points) on 16 vCPUs (AMD EPYC), summing to 14 min.", "Our DFT code, r²SCAN+rVV10 single point, 54 runs: from 10 s (16 atoms, 2×2×2 k-mesh) to 25 s (24 atoms, 2×2×2 k-mesh) on 4 vCPUs (AMD EPYC), summing to 16 min.", "Our DFT code, r²SCAN DFPT permittivity and Born charges with their ground state (4 atoms, 108 k-points, 864-point k-mesh for the field's response in a reduced basis, 1,176-point k-mesh for the sum of the electric susceptibility): 2.3 min on 4 vCPUs (AMD EPYC).", "phono3py and FourPhonon, phonon Boltzmann transport with three-phonon scattering and randomly sampled four-phonon processes, after a fit of force constants to given forces (4 atoms, 3,969 three-phonon q-points): 2.7 min on 16 vCPUs (AMD EPYC).", "Together these used 5.6 vCPU-hours."]}}